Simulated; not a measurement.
{"material": "amorphous Ca₀.₉Al₀.₁O₀.₉N₀.₁ on GaN", "family": "amorphous insulators on GaN and silicon carbide", "design": {"channel": "GaN", "host": "Ca", "guest": "Al", "share": 0.1, "nitrogen": 0.1}, "what": "one cell of amorphous Ca₀.₉Al₀.₁O₀.₉N₀.₁", "formula": "Al6Ca52N6O52", "method": "Quenched from the melt with the learned potential PET-MAD, which also gave the vibrations, and relaxed with its cell in r²SCAN (our DFT code). The gap with vibrations is from one snapshot, so its difference from the gap at rest is noisy. A gap is at Γ. It passes over one filled level for every 20 anions, and up to as many empty ones that are spread over fewer than ten atoms. The optical permittivity is from r²SCAN in VASP.", "check_against_measurements": {"summary": "Barriers for holes were compared with 18 photoemission values from three groups, mostly of simple oxides on GaN. A change of insulator within one group's values was 0.63 eV off, against 1.03 eV for predicting no change, but among the metal oxides alone it was hardly better than predicting no change. Barriers for electrons failed the same check (1.6 eV off, no better than no change), and oxynitrides, the interface's own dipole and the other properties are unchecked.", "properties": {"barrier for holes": {"bar": "missed, with an error in a change of 0.63 eV, where 0.5 was allowed and predicting no change gives 1.03", "least_change_taken_as_resolved": "0.65 eV"}}, "failed": {"barrier for electrons": "an error in a change of 1.63 eV, against a bar of 0.50 and 1.60 for predicting no change"}}, "known_limit": "Against 12 measured cases on GaN and SiC, ten of this method's conduction edges were within about 0.8 eV, as often high as low. MgO's was about 3 eV too low, and that of an oxide of Al and Ti 1.5 eV too high. So a change in the barrier for electrons between insulators was no better than predicting none.", "caveats": ["By our own rule, a cell is partly crystallised if its cations' strongest Bragg peak is over half a perfect crystal's. Glassy ones have 0.15 to 0.4 of it, and some lie between.", "The hybrid's gaps of these glasses can miss those of real films by about 2 eV either way. Silica's is 9.9 eV against a measured 8.9 (Afanas'ev and Stesmans, 2000), and MgO's barriers on GaN are 2.3 eV for holes and 0.1 for electrons, against a measured 1.2 and 2.8 (Supardan and colleagues, 2019)."], "quench_ps": 14.1, "partly_crystallised": false, "gap_ev": {"r2scan": 1.813, "hse06": 2.436, "dielectric_dependent_pbe0": 2.903, "dielectric_dependent_pbe0_with_vibrations": 2.97}, "cations": {"Al": {"anions_around": 4.0, "median_bond_angstrom": 1.799}, "Ca": {"anions_around": 5.154, "median_bond_angstrom": 2.356}}, "largest_force_left_ev_angstrom": 0.033, "structure_from_learned_potential": {"lattice_angstrom": [[12.642, 0.0, 0.0], [0.0, 12.642, 0.0], [0.0, 0.0, 12.642]], "sites_fractional": [["O", 0.0593, 0.9934, 0.04], ["O", 0.629, 0.5768, 0.5706], ["O", 0.9006, 0.4295, 0.5933], ["O", 0.1935, 0.3078, 0.1503], ["O", 0.9879, 0.786, 0.1426], ["O", 0.2395, 0.041, 0.2077], ["Ca", 0.2149, 0.9862, 0.9251], ["Ca", 0.8497, 0.0644, 0.3565], ["Ca", 0.7411, 0.6113, 0.4237], ["Ca", 0.8374, 0.0996, 0.5941], ["O", 0.7952, 0.0386, 0.7571], ["N", 0.2584, 0.1077, 0.488], ["O", 0.8901, 0.8849, 0.4586], ["O", 0.4617, 0.3051, 0.1271], ["Ca", 0.2279, 0.2652, 0.5718], ["O", 0.4867, 0.9006, 0.2769], ["Ca", 0.1173, 0.8075, 0.7446], ["Ca", 0.8226, 0.8618, 0.7846], ["Ca", 0.9187, 0.3089, 0.2953], ["Ca", 0.5407, 0.2929, 0.7213], ["O", 0.6422, 0.1653, 0.3299], ["Ca", 0.1184, 0.1504, 0.0989], ["Ca", 0.8415, 0.3182, 0.0229], ["Ca", 0.3801, 0.0342, 0.605], ["Ca", 0.7459, 0.5069, 0.8956], ["Ca", 0.0044, 0.8386, 0.967], ["Ca", 0.5081, 0.4442, 0.0155], ["O", 0.0039, 0.0691, 0.516], ["O", 0.1825, 0.3955, 0.9004], ["Ca", 0.0467, 0.307, 0.8203], ["Ca", 0.7407, 0.2008, 0.8066], ["Ca", 0.5068, 0.5288, 0.4452], ["Ca", 0.3469, 0.0251, 0.349], ["O", 0.1198, 0.7105, 0.9021], ["Ca", 0.5378, 0.895, 0.4506], ["Ca", 0.801, 0.8256, 0.1056], ["Al", 0.4683, 0.5909, 0.8062], ["O", 0.2807, 0.1469, 0.9836], ["N", 0.7007, 0.3952, 0.7281], ["O", 0.9952, 0.2273, 0.9763], ["Ca", 0.9319, 0.7446, 0.5825], ["O", 0.5399, 0.3656, 0.4311], ["Al", 0.846, 0.3882, 0.7134], ["N", 0.7035, 0.0021, 0.4945], ["O", 0.496, 0.8941, 0.6261], ["Al", 0.756, 0.8711, 0.4957], ["Ca", 0.2189, 0.3419, 0.318], ["O", 0.6768, 0.7849, 0.4172], ["O", 0.7898, 0.6794, 0.2191], ["Ca", 0.4284, 0.8709, 0.8006], ["Ca", 0.5738, 0.3199, 0.2699], ["Ca", 0.3022, 0.3247, 0.0134], ["Al", 0.6186, 0.511, 0.6947], ["O", 0.6268, 0.8681, 0.8209], ["O", 0.792, 0.9676, 0.2136], ["O", 0.0662, 0.9288, 0.3496], ["Ca", 0.6057, 0.7449, 0.6675], ["Ca", 0.9266, 0.6196, 0.1132], ["O", 0.7639, 0.8122, 0.622], ["O", 0.0663, 0.339, 0.4096], ["Ca", 0.5774, 0.2195, 0.0014], ["Ca", 0.7233, 0.3415, 0.4995], ["O", 0.5717, 0.1283, 0.8233], ["O", 0.3416, 0.8564, 0.9647], ["O", 0.5921, 0.5696, 0.2983], ["Ca", 0.1132, 0.1133, 0.3605], ["Ca", 0.1183, 0.9074, 0.1871], ["Al", 0.0209, 0.9348, 0.4791], ["Ca", 0.6672, 0.9991, 0.9444], ["O", 0.7553, 0.1603, 0.9856], ["O", 0.9545, 0.743, 0.7532], ["O", 0.4752, 0.4813, 0.7091], ["O", 0.6201, 0.1956, 0.5771], ["Ca", 0.9789, 0.609, 0.8528], ["O", 0.6775, 0.4077, 0.0375], ["Ca", 0.888, 0.063, 0.0999], ["O", 0.7962, 0.4404, 0.3645], ["Ca", 0.2898, 0.6886, 0.93], ["N", 0.6133, 0.6089, 0.8084], ["O", 0.1094, 0.2207, 0.6828], ["Ca", 0.3837, 0.1508, 0.8349], ["Ca", 0.9591, 0.4894, 0.4406], ["O", 0.3757, 0.246, 0.6698], ["O", 0.3966, 0.5397, 0.9166], ["Ca", 0.4432, 0.2387, 0.4945], ["O", 0.8426, 0.9296, 0.9614], ["Ca", 0.6285, 0.0055, 0.686], ["O", 0.9054, 0.4397, 0.8334], ["N", 0.9188, 0.4364, 0.1403], ["Ca", 0.4559, 0.8937, 0.0951], ["O", 0.8325, 0.6633, 0.9621], ["Ca", 0.3293, 0.4095, 0.7942], ["Ca", 0.7451, 0.502, 0.2037], ["O", 0.8843, 0.2496, 0.7171], ["O", 0.4466, 0.3141, 0.8951], ["O", 0.6191, 0.8235, 0.0813], ["O", 0.8445, 0.2186, 0.4544], ["Ca", 0.6587, 0.7347, 0.9325], ["Ca", 0.1292, 0.0455, 0.6607], ["Ca", 0.9189, 0.7818, 0.3127], ["Ca", 0.9436, 0.0703, 0.8756], ["O", 0.9162, 0.6542, 0.4354], ["Al", 0.6233, 0.1137, 0.4607], ["O", 0.9728, 0.1453, 0.2362], ["N", 0.2798, 0.1981, 0.4047], ["Ca", 0.984, 0.2664, 0.5555], ["O", 0.0669, 0.9617, 0.814], ["O", 0.302, 0.0028, 0.7604], ["Ca", 0.3701, 0.1422, 0.1347], ["Ca", 0.6228, 0.0181, 0.2261], ["Ca", 0.0722, 0.3892, 0.0542], ["O", 0.5268, 0.0617, 0.0772], ["O", 0.3924, 0.7026, 0.7767], ["Ca", 0.6157, 0.7399, 0.2494], ["O", 0.4877, 0.0681, 0.4567], ["O", 0.0776, 0.866, 0.5831]]}, "structure_after_r2scan": {"lattice_angstrom": [[12.362, 0.238, -0.003], [0.238, 12.687, 0.049], [-0.003, 0.049, 12.368]], "sites_fractional": [["O", 0.052, 0.0058, 0.0293], ["O", 0.6287, 0.5843, 0.5798], ["O", 0.8881, 0.4111, 0.591], ["O", 0.1999, 0.318, 0.138], ["O", 0.9817, 0.7962, 0.1445], ["O", 0.2659, 0.9942, 0.1579], ["Ca", 0.2198, 0.9911, 0.9459], ["Ca", 0.8579, 0.0537, 0.3537], ["Ca", 0.7396, 0.6024, 0.4353], ["Ca", 0.8375, 0.0899, 0.6042], ["O", 0.7867, 0.0301, 0.7638], ["N", 0.2805, 0.1186, 0.455], ["O", 0.9167, 0.8717, 0.444], ["O", 0.4745, 0.3349, 0.1149], ["Ca", 0.227, 0.2687, 0.5536], ["O", 0.4756, 0.9035, 0.2974], ["Ca", 0.1733, 0.8051, 0.7365], ["Ca", 0.8124, 0.8533, 0.8074], ["Ca", 0.9185, 0.3077, 0.2866], ["Ca", 0.5332, 0.3046, 0.6623], ["O", 0.6087, 0.1784, 0.3538], ["Ca", 0.1051, 0.173, 0.0825], ["Ca", 0.8421, 0.3407, 0.0006], ["Ca", 0.3662, 0.0395, 0.5992], ["Ca", 0.7661, 0.5495, 0.8772], ["Ca", 0.0026, 0.8387, 0.9597], ["Ca", 0.5372, 0.4476, 0.9611], ["O", 0.0081, 0.0585, 0.5234], ["O", 0.1723, 0.4084, 0.8778], ["Ca", 0.049, 0.2934, 0.821], ["Ca", 0.7162, 0.1989, 0.7987], ["Ca", 0.485, 0.5312, 0.482], ["Ca", 0.3028, 0.9759, 0.3341], ["O", 0.0972, 0.618, 0.9936], ["Ca", 0.5484, 0.9033, 0.4616], ["Ca", 0.7942, 0.8405, 0.1145], ["Al", 0.435, 0.5997, 0.7955], ["O", 0.2759, 0.1636, 0.9778], ["N", 0.6911, 0.4016, 0.74], ["O", 0.9789, 0.2192, 0.9663], ["Ca", 0.9649, 0.7383, 0.5982], ["O", 0.5345, 0.3664, 0.4728], ["Al", 0.839, 0.3808, 0.7199], ["N", 0.7235, 0.9963, 0.4864], ["O", 0.492, 0.8763, 0.6307], ["Al", 0.7792, 0.8634, 0.4959], ["Ca", 0.2126, 0.3527, 0.305], ["O", 0.6874, 0.7813, 0.4281], ["O", 0.7885, 0.6832, 0.2213], ["Ca", 0.4217, 0.8594, 0.8031], ["Ca", 0.5495, 0.3837, 0.2775], ["Ca", 0.3162, 0.3455, 0.0034], ["Al", 0.6058, 0.5173, 0.703], ["O", 0.6246, 0.8618, 0.829], ["O", 0.7772, 0.9936, 0.2061], ["O", 0.117, 0.9457, 0.3585], ["Ca", 0.6217, 0.7466, 0.6661], ["Ca", 0.9333, 0.6337, 0.0816], ["O", 0.7925, 0.8095, 0.6292], ["O", 0.0736, 0.3167, 0.4151], ["Ca", 0.5549, 0.2112, 0.0038], ["Ca", 0.7318, 0.3394, 0.4941], ["O", 0.5574, 0.1049, 0.8302], ["O", 0.329, 0.8381, 0.9683], ["O", 0.5847, 0.5588, 0.3179], ["Ca", 0.1027, 0.1316, 0.3726], ["Ca", 0.0948, 0.9288, 0.1822], ["Al", 0.0435, 0.9295, 0.4768], ["Ca", 0.6544, 0.9992, 0.9523], ["O", 0.7365, 0.1818, 0.9855], ["O", 0.0298, 0.7126, 0.7639], ["O", 0.4576, 0.4959, 0.69], ["O", 0.6717, 0.1903, 0.6013], ["Ca", 0.0547, 0.5553, 0.8306], ["O", 0.7013, 0.4745, 0.0234], ["Ca", 0.8725, 0.0846, 0.0889], ["O", 0.8054, 0.439, 0.3633], ["Ca", 0.2714, 0.6712, 0.9612], ["N", 0.5834, 0.617, 0.8126], ["O", 0.1188, 0.2114, 0.6768], ["Ca", 0.3788, 0.1541, 0.8243], ["Ca", 0.9691, 0.4783, 0.4497], ["O", 0.3689, 0.2416, 0.6571], ["O", 0.3805, 0.5326, 0.9101], ["Ca", 0.4428, 0.2152, 0.438], ["O", 0.8404, 0.9417, 0.9681], ["Ca", 0.6162, 0.0028, 0.6911], ["O", 0.9111, 0.4396, 0.8308], ["N", 0.9282, 0.4398, 0.1358], ["Ca", 0.4291, 0.9037, 0.1095], ["O", 0.8175, 0.7088, 0.9484], ["Ca", 0.3225, 0.4018, 0.7699], ["Ca", 0.7594, 0.5113, 0.1968], ["O", 0.8822, 0.2423, 0.7294], ["O", 0.4489, 0.3134, 0.8734], ["O", 0.6057, 0.8301, 0.0977], ["O", 0.8484, 0.2092, 0.4412], ["Ca", 0.6302, 0.7325, 0.9529], ["Ca", 0.1259, 0.0349, 0.6757], ["Ca", 0.929, 0.7431, 0.3153], ["Ca", 0.9381, 0.0665, 0.8716], ["O", 0.9202, 0.6407, 0.4583], ["Al", 0.643, 0.1179, 0.4808], ["O", 0.9827, 0.1394, 0.2305], ["N", 0.2855, 0.1744, 0.3452], ["Ca", 0.978, 0.2528, 0.5617], ["O", 0.0675, 0.9441, 0.8176], ["O", 0.2961, 0.9941, 0.7618], ["Ca", 0.3472, 0.1522, 0.1516], ["Ca", 0.6055, 0.0317, 0.2397], ["Ca", 0.0928, 0.4421, 0.0571], ["O", 0.5086, 0.0658, 0.0898], ["O", 0.336, 0.7018, 0.7776], ["Ca", 0.608, 0.7369, 0.2617], ["O", 0.5153, 0.0726, 0.5224], ["O", 0.1063, 0.8621, 0.5823]]}, "run_times": ["r²SCAN and HSE06 on the channel's crystal in our DFT code (4 atoms): 11 s on 16 vCPUs (Intel Xeon).", "melt, quench and vibrations of the glass with PET-MAD, 6 runs (116 atoms): 1,103 to 1,540 s each on 4 vCPUs (AMD EPYC, Intel Xeon).", "r²SCAN relaxation of the glass in our DFT code, 6 runs (116 atoms): 385 to 1,664 s each on 16 vCPUs (Intel Xeon).", "levels of the glass in our DFT code, once with HSE06 and twice with dielectric-dependent PBE0, 6 runs (116 atoms): 487 to 954 s each on 16 vCPUs (Intel Xeon).", "melt and quench of the insulator on the channel with PET-MAD, 10 runs (297 atoms): 513 to 1,358 s each on 16 vCPUs (AMD EPYC, Intel Xeon).", "r²SCAN relaxation of the stack in our DFT code, 10 runs (387 atoms): 1,039 to 2,640 s each on 16 vCPUs (Intel Xeon)."]}